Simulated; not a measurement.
{"formula": "Sc2BiTe", "space_group": "R3m", "property": "Bader charges", "method": {"name": "r²SCAN+rVV10, with Bader's analysis of the density", "program": "our DFT code", "known_error": "In our tests on over 100 crystals, our DFT code's and VASP's mean charges of an element differed by 0.01 e in the median, and by about 0.3 e at most, in perchlorates, where our DFT code's match a calculation with all the electrons."}, "notes": ["Sites are numbered by element in the order of the structure's list, and are given only where an element's atoms differ by 0.05 e or more.", "A Bader charge is not an oxidation state: in a salt it's usually smaller, and in an alloy it also counts how the atoms share the space.", "Our own script averages the atoms' charges, and gives any maximum of the density on a bond between two like atoms of a non-metal or metalloid to those atoms.", "Electrons between the atoms, as in an electride, count as an atom's unless the density has a maximum there.", "The values leave out spin–orbit coupling."], "caution": "The crystal's structure or ground state is in some doubt; see the notes after the results.", "values": {"mean_charges_e": {"Sc": 1.51, "Bi": -1.62, "Te": -1.41}, "charges_of_unlike_sites_e": {"Sc1": 1.47, "Sc2": 1.55}, "mean_basin_volumes_Å3": {"Sc": 13.1, "Bi": 39.9, "Te": 39.3}}, "structure": {"cell": {"a": 4.105, "c": 21.662}, "sites": [["Sc", "3a", 0, 0, 0], ["Sc", "3a", 0, 0, 0.1715], ["Bi", "3a", 0, 0, 0.5831], ["Te", "3a", 0, 0, 0.754]], "relaxed_in": "r²SCAN+rVV10", "starting_structure": "a calculated one from the Alexandria database"}, "ground_state": {"method": "r²SCAN+rVV10", "program": "our DFT code", "energy_above_hull_meV_per_atom": 99, "magnetic_order": "ferromagnetic", "kind_of_order_is_decided_in_this_method": false}, "notes_on_the_results": {"notes": ["The remaining notes are on the crystal's structure and ground state.", "The crystal lies 99 meV per atom above another structure of this formula, one from OQMD in space group Pbcm.", "The magnetic order is undecided, since the lowest states are too close to rank with confidence. DFT often gives a metal weak moments that the real one lacks, so this one's may not be real."]}, "run_times": {"this_property": ["Our DFT code, r²SCAN+rVV10 single point with Bader charges (4 atoms, 2,048 k-points, spin-polarised): 41 s on 16 vCPUs (AMD EPYC)."]}}